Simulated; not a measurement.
{"formula": "Zr3SiC", "space_group": "Cmcm", "property": "surface energy and work function", "of": {"face": "(0 1 0)", "termination": "half a plane of Si, with 2 Zr at 1.33 Å beneath it as cut"}, "method": {"name": "r²SCAN on a slab", "program": "dft", "known_error": "In our r²SCAN tests, work functions were 0.2 eV too low on average and up to 0.7 (37 faces of 16 crystals), and five elements' mean surface energies within 21% of measurement; compounds' are untested."}, "notes": ["The surface stress is rough: in our test on one face of a metal, it went from 0.8 to 1.9 N/m with the mesh and the thickness.", "The cut leaves half of one plane on each side, and a face that ends in a whole plane can have very different values.", "The cut breaks 26.0 Zr–Si (2.76 to 2.97 Å) and 13.0 Zr–Zr (3.31 Å) bonds per nm², besides 1.6 Zr–Si (3.47 Å) contacts, for the two new faces together.", "The slab is bare and stoichiometric. A learned potential (PET-OMat) chose its cut and starting positions, from which r²SCAN relaxed it. A reconstruction may have been missed, and no other thickness was tried."], "structure": {"cell": {"a": 3.491, "b": 11.212, "c": 8.821}, "sites": [["Zr", "4c", 0, 0.0583, 0.25], ["Zr", "8f", 0, 0.3689, 0.0512], ["Si", "4c", 0, 0.7489, 0.25], ["C", "4a", 0, 0, 0]], "relaxed_in": "r²SCAN", "starting_structure": "a calculated one from the Alexandria database", "slab": {"atoms": 60, "thickness_A": 16.8, "surface_cell": {"a": 6.98, "b": 8.82, "gamma": 90.0}}}, "values": {"surface_energy_J_per_m2": 1.97, "work_function_eV": 4.51, "tensile_surface_stress_averaged_over_directions_N_per_m": 0.4, "outer_atoms_move_out_from_slab_middle_A": {"Si": -0.31}}, "ground_state": {"method": "r²SCAN", "program": "dft", "energy_above_hull_meV_per_atom": 29, "magnetic_order": "none"}, "notes_on_the_results": {"notes": ["Another cut of this face gives 2.25 J/m², as the mean of its two sides."]}, "run_times": {"this_property": ["The learned potential PET-OMat, first guess at the structure, which DFT may not use (10 atoms): 9 s on 4 vCPUs (AMD EPYC).", "The learned potential PET-OMat, screening and relaxations of candidate slabs, 4 runs (at most 112 atoms): from 38 s (1 face) to 3.8 min (13 faces) on 16 vCPUs, summing to 6.2 min.", "r²SCAN relaxation in a fixed cell, 3 runs (cell with vacuum): from 39 s (30 atoms, 33 k-points, 6 steps) to 67 s (60 atoms, 30 k-points, 5 steps) on 16 vCPUs (AMD EPYC), summing to 2.5 min.", "r²SCAN relaxation in a fixed cell (20 atoms, 121 k-points, cell with vacuum, 6 steps): 5 s on one H100 GPU.", "r²SCAN single point, 6 runs: from 23 s (10 atoms, 2,048 k-points) to 58 s (60 atoms, 56 k-points, cell with vacuum) on 16 vCPUs (AMD EPYC), summing to 4.2 min.", "r²SCAN single point, 2 runs: 71 s (10 atoms, 1,216 k-points) and 3.2 min (20 atoms, 672 k-points) on 4 vCPUs (Intel Xeon).", "Together these used 3.7 vCPU-hours and 5 s of an H100.", "These runs were for 4 cuts of its faces together."]}}